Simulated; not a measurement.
{"series": "Wet etching of Si(SiH₃)₃–NHSiH₃, with 3 further water molecules", "what_changes": "the etchant", "about": "These values are gathered from the members' own records, and the series may have further members that aren't given here. A pair of members is compared in the methods that have both. The methods disagree on it if two put it in opposite orders, each by more than any stated margin, and it's otherwise too close to tell if one is within that margin. Signs are counted likewise. A percentage is null where the mean size is within the margin. Agreement between methods doesn't show that they're right.", "quantities": [{"quantity": "the free-energy barrier at 25 °C, in kJ/mol, as the largest rise from the separate reactants, their complex or an intermediate", "methods_and_checks": ["Each cluster is a free molecule, whose name gives the bond that breaks after a dash, or as atoms 1 and 2 of its SMILES, and one step's rate isn't a film's etch rate. The functionals' values are def2-TZVPD single points by PySCF 2.15.1, in SMD water unless another continuum is named, on B3LYP-D4's structures, which a learned potential proposed, and with B3LYP-D4's vibrations. Any CCSD(T) is Psi4 1.11's DLPNO, with MP2's correction to the basis limit and ωB97M-V's solvation. The separate reactants are the cluster alone, and the etchant with its waters, each at 1 mol/L but for water, which is pure. Every method's barrier is along the path whose top is the lowest found by ωB97M-V, though it may start from a minimum beside that path, and every method's highest free energy is on that same path, which needn't be the lowest by the other methods. These calculations missed their check against measurements. ωB97M-V's barriers are 13 kJ/mol (17%) off on average for molecules in water, and order 49 of 53 clearly different pairs rightly, but its differences are about as far off as the measured ones are large. Against films' etch rates it's 27 kJ/mol (30%) off for Si, Ge and their compounds, and 44 (54%) too low for metals' oxides. It orders only 24 of 35 clear pairs of films rightly, and wrongly makes nitride faster than silica in dilute HF, and Ge slower than Si in H₂O₂.", {"for": ["OH⁻", "H₃O⁺ (hydrolysis)", "water, helped by H₃PO₄"], "about": "Water's own path also runs in such a bath, so a barrier above water's doesn't mean that this etchant slows the step."}, {"for": ["HF with H₃O⁺"], "about": "The etchant's parts start together, and the cost of bringing them together from a dilute bath is left out."}], "members": [{"member": "water", "note": "Associative.", "ωB97M-V": 102.3, "PBE0-D3(BJ)": 95.0, "r²SCAN-D4": 90.9, "LC-ωPBE-D3(BJ)": 105.8, "ωB97M-V in C-PCM": 112.0}, {"member": "OH⁻", "note": "Associative.", "ωB97M-V": 59.9, "PBE0-D3(BJ)": 65.3, "r²SCAN-D4": 57.0, "LC-ωPBE-D3(BJ)": 65.3, "ωB97M-V in C-PCM": 60.7}, {"member": "H₃O⁺ (hydrolysis)", "note": "Associative. Its record lists a doubt.", "ωB97M-V": 39.7, "PBE0-D3(BJ)": 46.1, "r²SCAN-D4": 51.5, "LC-ωPBE-D3(BJ)": 38.4, "ωB97M-V in C-PCM": 43.0}, {"member": "HF", "note": "Associative.", "ωB97M-V": 56.9, "PBE0-D3(BJ)": 62.8, "r²SCAN-D4": 60.7, "LC-ωPBE-D3(BJ)": 58.4, "ωB97M-V in C-PCM": 61.5}, {"member": "F⁻", "note": "Associative. Its record lists a doubt.", "ωB97M-V": 74.0, "PBE0-D3(BJ)": 80.9, "r²SCAN-D4": 72.8, "LC-ωPBE-D3(BJ)": 82.9, "ωB97M-V in C-PCM": 79.0}, {"member": "HF₂⁻", "note": "Associative.", "ωB97M-V": 54.5, "PBE0-D3(BJ)": 61.6, "r²SCAN-D4": 52.1, "LC-ωPBE-D3(BJ)": 57.8, "ωB97M-V in C-PCM": 57.4}, {"member": "HF with H₃O⁺", "note": "Associative. Its zero leaves out the coming together of HF and H₃O⁺ from a dilute bath, whose free energy is +21 kJ/mol by ωB97M-V at 1 mol/L, from three waters round each.", "ωB97M-V": 12.7, "PBE0-D3(BJ)": 24.5, "r²SCAN-D4": 25.5, "LC-ωPBE-D3(BJ)": 13.4, "ωB97M-V in C-PCM": 11.1}, {"member": "H₃PO₄", "note": "Direct. Its record lists a doubt.", "ωB97M-V": 56.5, "PBE0-D3(BJ)": 62.0, "r²SCAN-D4": 65.2, "LC-ωPBE-D3(BJ)": 52.4, "ωB97M-V in C-PCM": 74.4}, {"member": "water, helped by H₃PO₄", "note": "Direct.", "ωB97M-V": 39.5, "PBE0-D3(BJ)": 44.8, "r²SCAN-D4": 43.7, "LC-ωPBE-D3(BJ)": 36.5, "ωB97M-V in C-PCM": 42.1}], "agreement": {"margin": 4.0, "all methods": {"on_each_member's_sign": {"agree": 9, "disagree": 0}, "on_each_pair's_order": {"agree": 28, "disagree": 3, "too_close_to_tell": 5}}, "PBE0-D3(BJ) against ωB97M-V": {"on_each_member's_sign": {"agree": 9, "disagree": 0}, "on_each_pair's_order": {"agree": 29, "disagree": 0, "too_close_to_tell": 7}, "mean_difference": 5.22, "mean_absolute_difference_as_percent_of_the_mean_size": 12.4, "mean_absolute_difference_in_changes_between_members_as_percent_of_their_mean_size": 17.0}, "r²SCAN-D4 against ωB97M-V": {"on_each_member's_sign": {"agree": 9, "disagree": 0}, "on_each_pair's_order": {"agree": 29, "disagree": 0, "too_close_to_tell": 7}, "mean_difference": 2.6, "mean_absolute_difference_as_percent_of_the_mean_size": 11.9, "mean_absolute_difference_in_changes_between_members_as_percent_of_their_mean_size": 33.4}, "LC-ωPBE-D3(BJ) against ωB97M-V": {"on_each_member's_sign": {"agree": 9, "disagree": 0}, "on_each_pair's_order": {"agree": 30, "disagree": 0, "too_close_to_tell": 6}, "mean_difference": 1.66, "mean_absolute_difference_as_percent_of_the_mean_size": 6.4, "mean_absolute_difference_in_changes_between_members_as_percent_of_their_mean_size": 17.7}, "ωB97M-V in C-PCM against ωB97M-V": {"on_each_member's_sign": {"agree": 9, "disagree": 0}, "on_each_pair's_order": {"agree": 29, "disagree": 0, "too_close_to_tell": 7}, "mean_difference": 5.02, "mean_absolute_difference_as_percent_of_the_mean_size": 9.8, "mean_absolute_difference_in_changes_between_members_as_percent_of_their_mean_size": 22.0}}}, {"quantity": "the path's highest free energy above the separate reactants at 25 °C, in kJ/mol", "methods_and_checks": ["Each cluster is a free molecule, whose name gives the bond that breaks after a dash, or as atoms 1 and 2 of its SMILES, and one step's rate isn't a film's etch rate. The functionals' values are def2-TZVPD single points by PySCF 2.15.1, in SMD water unless another continuum is named, on B3LYP-D4's structures, which a learned potential proposed, and with B3LYP-D4's vibrations. Any CCSD(T) is Psi4 1.11's DLPNO, with MP2's correction to the basis limit and ωB97M-V's solvation. The separate reactants are the cluster alone, and the etchant with its waters, each at 1 mol/L but for water, which is pure. Every method's barrier is along the path whose top is the lowest found by ωB97M-V, though it may start from a minimum beside that path, and every method's highest free energy is on that same path, which needn't be the lowest by the other methods. These calculations missed their check against measurements. ωB97M-V's barriers are 13 kJ/mol (17%) off on average for molecules in water, and order 49 of 53 clearly different pairs rightly, but its differences are about as far off as the measured ones are large. Against films' etch rates it's 27 kJ/mol (30%) off for Si, Ge and their compounds, and 44 (54%) too low for metals' oxides. It orders only 24 of 35 clear pairs of films rightly, and wrongly makes nitride faster than silica in dilute HF, and Ge slower than Si in H₂O₂.", {"for": ["OH⁻", "H₃O⁺ (hydrolysis)", "water, helped by H₃PO₄"], "about": "Water's own path also runs in such a bath, so a barrier above water's doesn't mean that this etchant slows the step."}, {"for": ["HF with H₃O⁺"], "about": "The etchant's parts start together, and the cost of bringing them together from a dilute bath is left out."}], "members": [{"member": "water", "ωB97M-V": 102.3, "PBE0-D3(BJ)": 95.0, "r²SCAN-D4": 90.9, "LC-ωPBE-D3(BJ)": 105.8, "ωB97M-V in C-PCM": 112.0}, {"member": "OH⁻", "ωB97M-V": 59.9, "PBE0-D3(BJ)": 65.3, "r²SCAN-D4": 57.0, "LC-ωPBE-D3(BJ)": 65.3, "ωB97M-V in C-PCM": 60.7}, {"member": "H₃O⁺ (hydrolysis)", "ωB97M-V": 39.7, "PBE0-D3(BJ)": 46.1, "r²SCAN-D4": 51.5, "LC-ωPBE-D3(BJ)": 38.4, "ωB97M-V in C-PCM": 43.0}, {"member": "HF", "ωB97M-V": 56.9, "PBE0-D3(BJ)": 62.8, "r²SCAN-D4": 60.7, "LC-ωPBE-D3(BJ)": 58.4, "ωB97M-V in C-PCM": 61.5}, {"member": "F⁻", "ωB97M-V": 74.0, "PBE0-D3(BJ)": 80.9, "r²SCAN-D4": 72.8, "LC-ωPBE-D3(BJ)": 82.9, "ωB97M-V in C-PCM": 79.0}, {"member": "HF₂⁻", "ωB97M-V": 54.5, "PBE0-D3(BJ)": 61.6, "r²SCAN-D4": 52.1, "LC-ωPBE-D3(BJ)": 57.8, "ωB97M-V in C-PCM": 57.4}, {"member": "HF with H₃O⁺", "ωB97M-V": 12.7, "PBE0-D3(BJ)": 24.5, "r²SCAN-D4": 25.5, "LC-ωPBE-D3(BJ)": 13.4, "ωB97M-V in C-PCM": 11.1}, {"member": "H₃PO₄", "ωB97M-V": 56.5, "PBE0-D3(BJ)": 62.0, "r²SCAN-D4": 65.2, "LC-ωPBE-D3(BJ)": 52.4, "ωB97M-V in C-PCM": 74.4}, {"member": "water, helped by H₃PO₄", "ωB97M-V": 39.5, "PBE0-D3(BJ)": 44.8, "r²SCAN-D4": 43.7, "LC-ωPBE-D3(BJ)": 36.5, "ωB97M-V in C-PCM": 42.1}], "agreement": {"margin": 4.0, "all methods": {"on_each_member's_sign": {"agree": 9, "disagree": 0}, "on_each_pair's_order": {"agree": 28, "disagree": 3, "too_close_to_tell": 5}}, "PBE0-D3(BJ) against ωB97M-V": {"on_each_member's_sign": {"agree": 9, "disagree": 0}, "on_each_pair's_order": {"agree": 29, "disagree": 0, "too_close_to_tell": 7}, "mean_difference": 5.22, "mean_absolute_difference_as_percent_of_the_mean_size": 12.4, "mean_absolute_difference_in_changes_between_members_as_percent_of_their_mean_size": 17.0}, "r²SCAN-D4 against ωB97M-V": {"on_each_member's_sign": {"agree": 9, "disagree": 0}, "on_each_pair's_order": {"agree": 29, "disagree": 0, "too_close_to_tell": 7}, "mean_difference": 2.6, "mean_absolute_difference_as_percent_of_the_mean_size": 11.9, "mean_absolute_difference_in_changes_between_members_as_percent_of_their_mean_size": 33.4}, "LC-ωPBE-D3(BJ) against ωB97M-V": {"on_each_member's_sign": {"agree": 9, "disagree": 0}, "on_each_pair's_order": {"agree": 30, "disagree": 0, "too_close_to_tell": 6}, "mean_difference": 1.66, "mean_absolute_difference_as_percent_of_the_mean_size": 6.4, "mean_absolute_difference_in_changes_between_members_as_percent_of_their_mean_size": 17.7}, "ωB97M-V in C-PCM against ωB97M-V": {"on_each_member's_sign": {"agree": 9, "disagree": 0}, "on_each_pair's_order": {"agree": 29, "disagree": 0, "too_close_to_tell": 7}, "mean_difference": 5.02, "mean_absolute_difference_as_percent_of_the_mean_size": 9.8, "mean_absolute_difference_in_changes_between_members_as_percent_of_their_mean_size": 22.0}}}, {"quantity": "the free energy of the whole reaction with the neutral reagent, between separate molecules with no explicit water at 25 °C, in kJ/mol", "methods_and_checks": ["Each cluster is a free molecule, whose name gives the bond that breaks after a dash, or as atoms 1 and 2 of its SMILES, and one step's rate isn't a film's etch rate. The functionals' values are def2-TZVPD single points by PySCF 2.15.1, in SMD water unless another continuum is named, on B3LYP-D4's structures, which a learned potential proposed, and with B3LYP-D4's vibrations. Any CCSD(T) is Psi4 1.11's DLPNO, with MP2's correction to the basis limit and ωB97M-V's solvation. The separate reactants are the cluster alone, and the etchant with its waters, each at 1 mol/L but for water, which is pure.", "Against eight measured equilibria, ωB97M-V's net reactions are 28 kJ/mol (109%) too favourable for the four in which HF replaces a borate's OH, and 6 (47%) off on average for the rest.", {"for": ["HF"], "about": "Against the NBS tables (Wagman et al., J. Phys. Chem. Ref. Data 11, Suppl. 2, 1982), ωB97M-V in SMD hydrates a lone HF 14 kJ/mol (43%) too weakly, and a water 4 kJ/mol (16%) too strongly, which by itself makes the side with HF too high."}], "members": [{"member": "water", "ωB97M-V": -26.6, "PBE0-D3(BJ)": -21.7, "r²SCAN-D4": -29.3, "LC-ωPBE-D3(BJ)": -19.9, "CCSD(T)": -23.5, "ωB97M-V in C-PCM": -31.4}, {"member": "HF", "ωB97M-V": -58.1, "PBE0-D3(BJ)": -50.4, "r²SCAN-D4": -61.4, "LC-ωPBE-D3(BJ)": -49.5, "CCSD(T)": -54.3, "ωB97M-V in C-PCM": -60.0}, {"member": "H₃PO₄", "ωB97M-V": -26.6, "PBE0-D3(BJ)": -21.3, "r²SCAN-D4": -25.3, "LC-ωPBE-D3(BJ)": -23.9, "CCSD(T)": -24.9, "ωB97M-V in C-PCM": -29.1}], "agreement": {"margin": 4.0, "all methods": {"on_each_member's_sign": {"agree": 3, "disagree": 0}, "on_each_pair's_order": {"agree": 2, "disagree": 0, "too_close_to_tell": 1}}, "PBE0-D3(BJ) against ωB97M-V": {"on_each_member's_sign": {"agree": 3, "disagree": 0}, "on_each_pair's_order": {"agree": 2, "disagree": 0, "too_close_to_tell": 1}, "mean_difference": 5.97, "mean_absolute_difference_as_percent_of_the_mean_size": 16.1, "mean_absolute_difference_in_changes_between_members_as_percent_of_their_mean_size": 8.9}, "r²SCAN-D4 against ωB97M-V": {"on_each_member's_sign": {"agree": 3, "disagree": 0}, "on_each_pair's_order": {"agree": 2, "disagree": 0, "too_close_to_tell": 1}, "mean_difference": -1.57, "mean_absolute_difference_as_percent_of_the_mean_size": 6.6, "mean_absolute_difference_in_changes_between_members_as_percent_of_their_mean_size": 14.6}, "LC-ωPBE-D3(BJ) against ωB97M-V": {"on_each_member's_sign": {"agree": 3, "disagree": 0}, "on_each_pair's_order": {"agree": 2, "disagree": 0, "too_close_to_tell": 1}, "mean_difference": 6.0, "mean_absolute_difference_as_percent_of_the_mean_size": 16.2, "mean_absolute_difference_in_changes_between_members_as_percent_of_their_mean_size": 18.7}, "CCSD(T) against ωB97M-V": {"on_each_member's_sign": {"agree": 3, "disagree": 0}, "on_each_pair's_order": {"agree": 2, "disagree": 0, "too_close_to_tell": 1}, "mean_difference": 2.87, "mean_absolute_difference_as_percent_of_the_mean_size": 7.7, "mean_absolute_difference_in_changes_between_members_as_percent_of_their_mean_size": 6.7}, "ωB97M-V in C-PCM against ωB97M-V": {"on_each_member's_sign": {"agree": 3, "disagree": 0}, "on_each_pair's_order": {"agree": 2, "disagree": 0, "too_close_to_tell": 1}, "mean_difference": -3.07, "mean_absolute_difference_as_percent_of_the_mean_size": 8.3, "mean_absolute_difference_in_changes_between_members_as_percent_of_their_mean_size": 9.2}}}]}